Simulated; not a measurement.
{"formula": "Sr4N2Br", "space_group": "R-3m", "property": "relaxed structure and formation energy", "method": {"name": "r²SCAN+rVV10", "program": "dft", "known_error": "On layered crystals in our tests, it missed measured formation enthalpies by 0.08 eV per atom and volumes by 1.9% on average. Its competing phases and elements may have used any of our builds. Put on one zero, their energies agreed within 0.13 meV per atom in nine of ten, but about one magnetic run in fifty ended in another state."}, "notes": ["A learned potential took the relaxation's first steps, and DFT finished it. No distortion of lower symmetry was looked for, except any that an order of spins or orbitals brings, so the crystal may be unstable against one.", "The hull is built from a list of measured and predicted phases of these elements, in the same method. Most of those were relaxed by a learned potential and then loosely by DFT, which in a few left the potential's cell as it was.", "The states at the Fermi level are averaged over about 0.1 eV.", "A label such as Sr1 counts that element's sites, in the structure's order.", "The formation energy is relative to fcc Sr (ferromagnetic in r²SCAN+rVV10, unlike the real metal; the moments lower that metal by about 8 meV per Sr atom), N₂ molecules and solid Br₂.", "Our list of phases has no other structure of this formula, so none was compared."], "values": {"formation_energy_eV_per_atom": -1.2, "energy_above_hull_meV_per_atom": 4, "cohesive_energy_eV_per_atom": 3.89, "band_gap_eV": 0.0, "states_at_fermi_level_per_eV_per_atom": 0.13, "unenhanced_sommerfeld_coefficient_mJ_per_K2_per_mol_of_atoms": 0.3, "density_g_per_cm3": 4.1, "volume_Å3_per_atom": 26.51, "magnetic_order": "none", "dimensions_of_bonding": 2, "is_polar": false, "nearest_neighbours_Å": {"Sr–N": 2.6, "Sr–Br": 3.23}, "neighbours": {"Sr1": "3 N at 2.61 Å [SrN₃, with angles of 96°]", "Sr2": "3 N at 2.60 Å and 3 Br at 3.23 Å [SrN₃Br₃ octahedron, angles 74 to 96°]", "N": "6 Sr (3 at 2.60 and 3 at 2.61 Å)", "Br": "6 Sr at 3.23 Å"}, "shortest_distances_of_other_pairs_Å": {"Sr–Sr": 3.5}, "lowest_mixture_of_other_formulas": [{"formula": "Sr2NBr", "space_group": "R-3m", "share_of_atoms": 0.571, "formation_energy_eV_per_atom": -1.564, "structure_is_from": "the Materials Project"}, {"formula": "Sr2N", "space_group": "R-3m", "share_of_atoms": 0.429, "formation_energy_eV_per_atom": -0.724, "structure_is_from": "the Materials Project"}], "energy_above_that_mixture_meV_per_atom": 4}, "structure": {"cell": {"a": 3.871, "c": 42.903}, "sites": [["Sr", "6c", 0, 0, 0.117], ["Sr", "6c", 0, 0, 0.2791], ["N", "6c", 0, 0, 0.4187], ["Br", "3a", 0, 0, 0]], "relaxed_in": "r²SCAN+rVV10", "before_relaxation": {"source": "a calculated one from the Alexandria database", "space_group": "R-3m", "cell": {"a": 3.912, "c": 43.311}, "sites": [["Sr", "6c", 0, 0, 0.1175], ["Sr", "6c", 0, 0, 0.2785], ["N", "6c", 0, 0, 0.4193], ["Br", "3a", 0, 0, 0]]}}, "notes_on_the_results": {"notes": ["Through its 3 N, Sr1 shares edges with 3 Sr, and corners with 9 Sr (Sr–N–Sr 96 to 180°). Through its 3 N and 3 Br, Sr2 shares edges with 12 Sr, and corners with 6 Sr (Sr–N/Br–Sr 180°).", "The strongest bonds, judged by their lengths, form layers, and the shortest contact between those is Sr–Sr at 4.82 Å.", "The relaxed crystal is itself among the listed phases, one from Alexandria.", "No moments survive from a start with parallel spins."]}, "run_times": {"relaxation_and_ground_state": ["The learned potential PET-MAD, first guess at the structure, which DFT may not use (7 atoms): 9 s on 4 vCPUs (AMD EPYC).", "r²SCAN+rVV10 single point, 3 runs (7 atoms): from 3 s (196 k-points, light settings) to 11 s (196 k-points, spin-polarised, light settings) on 4 vCPUs, summing to 24 s.", "r²SCAN+rVV10 relaxation (7 atoms, 200 k-points, 6 steps): 6 s on 16 vCPUs (AMD EPYC).", "r²SCAN+rVV10 relaxation (7 atoms, 675 k-points, 3 steps): 20 s on 4 vCPUs (Intel Xeon 6975P-C).", "r²SCAN+rVV10 single point with band energies (7 atoms, 256 k-points, bands at 140 k-points): 24 s on 4 vCPUs (AMD EPYC).", "Together these used 6.7 vCPU-minutes."]}}